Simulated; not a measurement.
{"formula": "Y3Te4", "space_group": "Pbam", "property": "optical response and colour of a metal", "method": {"name": "r²SCAN+rVV10", "program": "dft", "known_error": "In our tests on 21 metals, its reflectance near 633 nm missed the measured one by 4 percentage points in the median, but by 19 to 28 in copper, TiN and AuAl₂, and in an earlier test by 38 in VN."}, "notes": ["The spectrum is that of independent particles, without local fields or spin–orbit coupling. The free electrons' damping isn't calculated, but taken as 0.1 eV. The transitions between bands are smeared by 0.1 eV, and their lifetimes, which would smooth peaks and dips, are left out.", "A reflectance is a flat surface's at normal incidence, and the colour is that of its mirror reflection in daylight. They and ε are means over polarisations. The film is free-standing and has that mean ε, and the sunlight is AM1.5G. The sphere is far smaller than the wavelength, and a value for a range is a mean over photon energy. The dip is the lowest clear local minimum from 390 to 750 nm, and its place is only rough.", "The lowest plasmon is taken as the first energy at which ε₁ rises through zero with an ε₂ under 2, or under 5 if that zero is sharp. The strongest peak of energy loss can lie far higher. Over 8 eV ε₁ often grazes zero, so the plasmon can be many eV wide, and another zero could have counted. Its energy hasn't been tested against measurement."], "structure": {"cell": {"a": 7.231, "b": 14.933, "c": 4.339}, "sites": [["Y", "2a", 0, 0, 0], ["Y", "4h", 0.0122, 0.2495, 0.5], ["Te", "4g", 0.2376, 0.6638, 0], ["Te", "4h", 0.2415, 0.916, 0.5]], "relaxed_in": "r²SCAN+rVV10", "starting_structure": "a calculated one from the Open Quantum Materials Database"}, "values": {"unscreened_plasma_energy_of_free_electrons_eV": 2.18, "least_unscreened_plasma_energy_over_polarisations_eV": 1.67, "polarisation_of_plasmon_and_onset": "along a", "lowest_plasmon_eV": 15.81, "interband_onset_eV": 0.47, "reflectance_percent": {"450 nm": 34, "550 nm": 29, "633 nm": 22, "650 nm": 21}, "permittivity_at_633_nm": {"ε1": 7.5, "ε2": 1.3}, "dip_in_reflectance": {"wavelength_nm": 700, "reflectance_percent": 19}, "interband_ε2": {"0.5 eV": 1.7, "0.75 eV": 5.1, "1 eV": 4.9, "1.25 eV": 3.8, "1.5 eV": 2.9, "2 eV": 1.2, "3 eV": 8.8, "5 eV": 7.3}, "colour_CIELAB": {"L*": 60, "a*": -5, "b*": -9, "C*": 10}, "sunlight_absorbed_by_an_opaque_piece_percent": 73, "daylight_through_a_10_nm_film_percent": 65, "width_of_hyperbolic_range_eV": 0.29, "absorption_of_a_small_sphere_in_water_um2_per_um3": {"400 to 700 nm": 6.7, "700 to 1350 nm": 6.2}, "mean_interband_ε2_from_800_to_2500_nm": 4.0}, "ground_state": {"method": "r²SCAN+rVV10", "program": "dft", "energy_above_hull_meV_per_atom": 25, "magnetic_order": "none"}, "notes_on_the_results": {"notes": ["The free electrons' plasma energy is 2.18 eV (2.9 along a, 1.7 along b and 1.7 along c). The plasmon is given for light polarised along a, where the crystal conducts best. That polarisation's ε₁ first rises through zero at 0.97 eV, but with an ε₂ of 3.4 that is too damped to count as a plasmon. With such a loss a zero counts only if its width is under a fifth of its energy, and this one's width is 0.47 eV. The lowest zero that is sharp, or has little loss, is the plasmon at 15.81 eV.", "Up to 8 eV, the mean ε₂ of the transitions between bands has local peaks of 4.8 at 0.9 eV, 8.9 at 3.0 eV and 8.8 at 5.8 eV. For light polarised along a, the ε₂ of the transitions between bands first reaches 1 at 0.47 eV. A clear window, in which it stays under 1 just above the plasmon, is looked for only where the plasmon lies under 5 eV.", "At 633 nm, depending on the polarisation, it reflects 19% along a, 25% along b and 22% along c, a contrast of 5 points by the unrounded values.", "Between 0.5 and 5 eV, a small sphere of it in water absorbs with its most prominent peak at 0.82 eV, where its cross-section for each volume is 11 μm² per μm³ and ε is −3.1 + 3.7i for the polarisation that absorbs most. By 5 eV that cross-section has risen further, to 39. The sphere's plasmon needs ε₁ near −3.5 and a small ε₂.", "From 0.50 eV to 0.79 eV the crystal is hyperbolic: ε₁ is negative for one polarisation and positive for another, and in both larger in size than ε₂. The loss matters least at 0.60 eV, where ε is −13 + 5.4i along a, 5.8 + 5.8i along b and 8.2 + 3.9i along c. Its lower end is set by the positive ε₁, and just beyond it ε is 3.1 + 3.6i along c. Its upper end is set by the negative ε₁, and just beyond it ε is −3.6 + 3.8i along a.", "The remaining notes are on the crystal's structure and ground state.", "The crystal lies 25 meV per atom above another structure of this formula, one built by analogy with a form of Y₃Te₂Se₂, in space group C2/m."]}, "run_times": {"this_property": ["r²SCAN+rVV10 single point with independent-particle optics (14 atoms, 150 k-points, 253 bands, k·p interpolation between the k-points): 1.8 min on 16 vCPUs (Intel Xeon)."]}}